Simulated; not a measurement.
{"series": "Exchange of acac in M(acac)(C2H4)2 with H2, in the gas", "what_changes": "the central atom, M", "about": "These values are gathered from the members' own records, and the series may have further members that aren't given here. A pair of members is compared in the methods that have both. The methods disagree on it if two put it in opposite orders, each by more than any stated margin, and it's otherwise too close to tell if one is within that margin. Signs are counted likewise. A percentage is null where the mean size is within the margin. Agreement between methods doesn't show that they're right.", "quantities": [{"quantity": "the reaction's enthalpy at 298 K, in kJ/mol", "methods_and_checks": ["Single points, in Gaussian bases, on PBE0-D3(BJ) structures, with shared vibrational and spin–orbit terms. CCSD(T) is in a triple-zeta basis, with MP2's correction to quadruple zeta. A member may never have been made. The check that follows covers only the members that are marked as within it. On 30 measured exchange enthalpies (nearly all the mean, per ligand, of replacing all of a centre's halides, methyls or hydrides with HF or water), ωB97M-V is off by a mean of 5 kJ/mol (11%), and passes the marks that were set beforehand."], "members": [{"member": "Co(acac)(C2H4)2", "note": "The methods disagree on the spin of Co(acac)(C2H4)2: the singlet is lower in ωB97M(2). Every value is for the triplet. The methods disagree on the spin of CoH(C2H4)2: the singlet is lower in ωB97M(2). Every value is for the triplet.", "ωB97M-V": 142.1, "PBE0-D3(BJ)": 131.3, "r²SCAN-D4": 149.9, "ωB97M(2)": 161.9, "CCSD(T)": 164.4}, {"member": "Rh(acac)(C2H4)2", "ωB97M-V": 130.5, "PBE0-D3(BJ)": 116.8, "r²SCAN-D4": 135.7, "ωB97M(2)": 150.0, "CCSD(T)": 140.9}], "agreement": {"margin": 4.0, "all methods": {"on_each_member's_sign": {"agree": 2, "disagree": 0}, "on_each_pair's_order": {"agree": 1, "disagree": 0}}, "PBE0-D3(BJ) against ωB97M-V": {"on_each_member's_sign": {"agree": 2, "disagree": 0}, "on_each_pair's_order": {"agree": 1, "disagree": 0}, "mean_difference": -12.2, "mean_absolute_difference_as_percent_of_the_mean_size": 9.0, "mean_absolute_difference_in_changes_between_members_as_percent_of_their_mean_size": 25.0}, "r²SCAN-D4 against ωB97M-V": {"on_each_member's_sign": {"agree": 2, "disagree": 0}, "on_each_pair's_order": {"agree": 1, "disagree": 0}, "mean_difference": 6.5, "mean_absolute_difference_as_percent_of_the_mean_size": 4.8, "mean_absolute_difference_in_changes_between_members_as_percent_of_their_mean_size": 22.4}, "ωB97M(2) against ωB97M-V": {"on_each_member's_sign": {"agree": 2, "disagree": 0}, "on_each_pair's_order": {"agree": 1, "disagree": 0}, "mean_difference": 19.7, "mean_absolute_difference_as_percent_of_the_mean_size": 14.4, "mean_absolute_difference_in_changes_between_members_as_percent_of_their_mean_size": 2.6}, "CCSD(T) against ωB97M-V": {"on_each_member's_sign": {"agree": 2, "disagree": 0}, "on_each_pair's_order": {"agree": 1, "disagree": 0}, "mean_difference": 16.4, "mean_absolute_difference_as_percent_of_the_mean_size": 12.0, "mean_absolute_difference_in_changes_between_members_as_percent_of_their_mean_size": 102.6}}}, {"quantity": "the saddle point's enthalpy over the separate reactants at 298 K, in kJ/mol", "methods_and_checks": ["Single points, in Gaussian bases, on PBE0-D3(BJ) structures, with shared vibrational and spin–orbit terms. CCSD(T) is in a triple-zeta basis, with MP2's correction to quadruple zeta. A member may never have been made. The check that follows covers only the members that are marked as within it. A check on 9 measured activation energies (of β-hydride elimination from alkyls of B, Al and Ga, and of the decay of SiH4, Si2H6 and GeH4) missed its marks, as only 5 gave a saddle in PBE0. With ωB97M-V added for such saddles, 9 of the same cases give one, and ωB97M-V is off by a mean of 10 kJ/mol (6.3%), and most on Si2H6, whose saddle lies under its products. Its changes between like molecules are 83% off, and too few are clear for a verdict. Any complex of the two reactants isn't calculated here. Where a Lewis acid meets a base such as NH3 or H2O, the barrier from their complex can be higher by 100 kJ/mol or more."], "members": [{"member": "Co(acac)(C2H4)2", "note": "In enthalpy the saddle lies below the separate products, so parting those takes more than this barrier. Oxidative addition followed by reductive elimination, a common path on a centre with d electrons to spare, wasn't searched. The methods disagree on the spin of Co(acac)(C2H4)2: the singlet is lower in ωB97M(2). Every value is for the triplet. Its own record has more doubts.", "ωB97M-V": 119.8, "PBE0-D3(BJ)": 103.4, "r²SCAN-D4": 104.4, "ωB97M(2)": 115.3, "CCSD(T)": 123.6}, {"member": "Rh(acac)(C2H4)2", "note": "In enthalpy the saddle lies below the separate products, so parting those takes more than this barrier. Oxidative addition followed by reductive elimination, a common path on a centre with d electrons to spare, wasn't searched.", "ωB97M-V": 121.2, "PBE0-D3(BJ)": 106.9, "r²SCAN-D4": 113.2, "ωB97M(2)": 126.9, "CCSD(T)": 126.3}], "agreement": {"margin": 4.0, "all methods": {"on_each_member's_sign": {"agree": 2, "disagree": 0}, "on_each_pair's_order": {"agree": 0, "disagree": 0, "too_close_to_tell": 1}}, "PBE0-D3(BJ) against ωB97M-V": {"on_each_member's_sign": {"agree": 2, "disagree": 0}, "on_each_pair's_order": {"agree": 0, "disagree": 0, "too_close_to_tell": 1}, "mean_difference": -15.3, "mean_absolute_difference_as_percent_of_the_mean_size": 12.7, "mean_absolute_difference_in_changes_between_members_as_percent_of_their_mean_size": null}, "r²SCAN-D4 against ωB97M-V": {"on_each_member's_sign": {"agree": 2, "disagree": 0}, "on_each_pair's_order": {"agree": 0, "disagree": 0, "too_close_to_tell": 1}, "mean_difference": -11.7, "mean_absolute_difference_as_percent_of_the_mean_size": 9.7, "mean_absolute_difference_in_changes_between_members_as_percent_of_their_mean_size": null}, "ωB97M(2) against ωB97M-V": {"on_each_member's_sign": {"agree": 2, "disagree": 0}, "on_each_pair's_order": {"agree": 0, "disagree": 0, "too_close_to_tell": 1}, "mean_difference": 0.6, "mean_absolute_difference_as_percent_of_the_mean_size": 4.2, "mean_absolute_difference_in_changes_between_members_as_percent_of_their_mean_size": null}, "CCSD(T) against ωB97M-V": {"on_each_member's_sign": {"agree": 2, "disagree": 0}, "on_each_pair's_order": {"agree": 0, "disagree": 0, "too_close_to_tell": 1}, "mean_difference": 4.45, "mean_absolute_difference_as_percent_of_the_mean_size": 3.7, "mean_absolute_difference_in_changes_between_members_as_percent_of_their_mean_size": null}}}]}